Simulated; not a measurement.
{"formula": "Ba2HoTaO6", "space_group": "I4/m", "property": "Seebeck coefficient against doping and temperature", "of": {"carriers": "holes"}, "method": {"name": "Boltzmann equation at a constant relaxation time, on HSE06's bands without spin–orbit coupling, as our own script fitted them to its levels and r²SCAN's", "program": "Our DFT code and BoltzTraP2 26.3.1", "known_error": "In our only tests with gaps over 1 eV in r²SCAN, on three oxides and TiCoSb, whose gaps reach 2.2 eV, it fell short of all 14 measured coefficients, typically by a third. Those tests were with spin–orbit coupling."}, "notes": ["BoltzTraP2 interpolated the bands from 445 k-points that symmetry leaves distinct, and misses further points near the edges by about 1 meV.", "Each mass is that of one parabolic band with as many holes and the same conductivity or Seebeck coefficient.", "The values without an axis are for grains of all orientations side by side.", "While one sign of carrier conducts, the coefficient depends on how the relaxation time changes with energy, and not on its length. The second set of values has scattering in proportion to the density of states, which in doped crystals missed measurements by more, nearly always falling short, and sometimes had the wrong sign.", "Doping only moves the Fermi level in the static crystal's bands, which is crude at 10²¹ per cm³. Phonon drag and polarons are left out, and whether the crystal can be so doped or so heated isn't calculated.", "The remaining notes are on the crystal's structure and ground state.", "Ho is calculated as trivalent, with its 4f electrons held in the core, so their moment and levels are left out. Its PAW file is pslibrary's, regenerated with an added f projector that was set by agreement with VASP.", "The gap in r²SCAN is usually too narrow, but the 4f levels that are left out, above all Pr's and Tb's, can really lie inside a wide gap, and make the real one narrower still.", "With spin–orbit coupling a gap in r²SCAN is usually too narrow, so it needn't be nearer the real one than the gap without.", "The ground state's values with spin–orbit coupling are our DFT code's without it, plus the changes that VASP finds in r²SCAN, since our DFT code can't add it with our PAW files that hold 4f electrons in the core."], "caution": "Some of these results are doubtful; see the notes after them.", "values": {"net_doping_per_cm3": [1e+18, 1e+19, 1e+20, 1e+21], "seebeck_coefficient_microvolt_per_K": {"300 K": [763, 564, 367, 175], "600 K": [830, 632, 433, 236], "900 K": [866, 667, 469, 271]}, "seebeck_coefficient_with_scattering_by_density_of_states_microvolt_per_K": {"300 K": [734, 536, 340, 158], "600 K": [813, 614, 416, 221], "900 K": [846, 648, 450, 252]}, "seebeck_coefficient_by_axis_microvolt_per_K": {"a": {"300 K": [774, 575, 378, 184], "600 K": [838, 640, 442, 244], "900 K": [872, 674, 476, 277]}, "c": {"300 K": [748, 550, 352, 161], "600 K": [816, 618, 420, 224], "900 K": [854, 656, 458, 260]}}, "conductivity_over_relaxation_time_1e18_per_ohm_m_s": {"300 K": [0.012, 0.12, 1.2, 12], "600 K": [0.011, 0.11, 1.1, 11], "900 K": [0.01, 0.1, 1.0, 10]}, "conductivity_over_relaxation_time_by_axis_1e18_per_ohm_m_s": {"a": {"300 K": [0.01, 0.1, 1.0, 10], "600 K": [0.01, 0.1, 1.0, 10], "900 K": [0.01, 0.1, 0.99, 9.9]}, "c": {"300 K": [0.016, 0.16, 1.5, 14], "600 K": [0.013, 0.13, 1.3, 12], "900 K": [0.011, 0.11, 1.1, 11]}}, "fermi_level_below_the_valence_band_top_eV": {"300 K": [-0.17, -0.11, -0.05, 0.02], "600 K": [-0.39, -0.27, -0.15, -0.02], "900 K": [-0.62, -0.44, -0.26, -0.07]}, "conductivity_mass_in_electron_masses": {"300 K": [2.3, 2.3, 2.3, 2.4], "600 K": [2.5, 2.5, 2.5, 2.6], "900 K": [2.7, 2.7, 2.7, 2.8]}, "seebeck_mass_in_electron_masses": {"300 K": [8.1, 8.1, 8.0, 7.7], "600 K": [6.8, 6.8, 6.8, 6.5], "900 K": [6.0, 6.0, 5.9, 5.8]}, "highest_power_factor_over_relaxation_time_1e10_W_per_m_K2_s": {"300 K": 36, "600 K": 62, "900 K": 75}, "doping_at_that_power_factor_per_cm3": {"300 K": 1e+21, "600 K": 1e+21, "900 K": 1e+21}, "seebeck_coefficient_at_that_power_factor_microvolt_per_K": {"300 K": 175, "600 K": 236, "900 K": 271}, "gap_of_these_bands_eV": 5.06}, "structure": {"cell": {"a": 5.954, "c": 8.454}, "sites": [["Ba", "4d", 0, 0.5, 0.25], ["Ho", "2a", 0, 0, 0], ["Ta", "2b", 0, 0, 0.5], ["O", "4e", 0, 0, 0.2638], ["O", "8h", 0.2423, 0.2856, 0]], "relaxed_in": "r²SCAN", "starting_structure": "a calculated one from the Materials Project"}, "ground_state": {"method": "r²SCAN", "program": "our DFT code", "energy_above_hull_meV_per_atom": 0, "magnetic_order_without_4f_moments": "none"}, "notes_on_the_results": {"notes": ["The bands are r²SCAN's, corrected by a fit to HSE06's own levels at 62 k-points. Near the edges the fit misses a point that is left out of it by about 1 meV, on average.", "The bands have a gap of 5.06 eV, against a gap of 4.08 eV in r²SCAN. The 4f electrons of Ho are held in the core. That leaves out their moments, which would scatter the carriers, and their levels, which may lie in the gap and trap them.", "Within 0.3 eV of their top, the valence bands have maxima at Γ (one valley, shared by 2 bands), at the zone-boundary point k = (0, 0, 1) (one valley, 0.01 eV lower) and at Γ (one valley, shared by 3 bands, 0.20 eV lower). Here k is in the reciprocal axes of the conventional cell. Valleys with a barrier of under 15 meV between them count as one.", "These bands leave out spin–orbit coupling, which our DFT code can't give with the PAW files that we made to hold 4f in the core. It would change the coefficient wherever it splits or moves a band's edge, and may well split the holes', which several bands share. In VASP's r²SCAN, the bands have a gap of 3.97 eV with it, and a gap of 4.08 eV without.", "The highest power factor is sought among the dopings of 10¹⁷ to 10²¹ per cm³ that give the coefficient the carriers' own sign, and leave the Fermi level within 0.5 eV of the gap. At 300, 600 and 900 K it is still rising at one of those limits.", "The remaining notes are on the crystal's structure and ground state.", "The ground state's band edges weren't searched for again with spin–orbit coupling, so its gap with that may be too wide."]}, "run_times": {"this_property": ["Our DFT code, r²SCAN single point with band energies, 3 runs (10 atoms, 4×4×4 k-mesh): from 8 s (bands at 27 k-points) to 13 s (bands at 39 k-points) on 4 vCPUs (AMD EPYC), summing to 31 s.", "Our DFT code, r²SCAN single point with band energies, 2 runs (10 atoms, 4×4×4 k-mesh): 9 s (bands at 202 k-points) and 10 s (bands at 228 k-points) on 16 vCPUs (AMD EPYC).", "Gaussian-process model of a hybrid's correction to the bands, 3 runs: 2 to 4 s each on 4 vCPUs (AMD EPYC), summing to 9 s.", "Our DFT code, HSE06 single point with band energies, 2 runs (10 atoms, 4×4×4 k-mesh, light settings): 3.1 min (bands at 28 k-points) and 3.2 min (bands at 20 k-points) on 16 vCPUs (AMD EPYC).", "BoltzTraP2, band interpolation and Boltzmann transport (10 atoms, 13 bands, 445 irreducible k-points): 8 s on 4 vCPUs (AMD EPYC).", "BoltzTraP2, band interpolation and search for valleys (10 atoms, 13 bands, 445 irreducible k-points): 5 s on 4 vCPUs (AMD EPYC).", "Together these used 1.8 vCPU-hours."]}}